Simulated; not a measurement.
{"formula": "CsRbPb2Bi2", "space_group": "Imm2", "property": "refractive index and optical absorption", "method": {"name": "r²SCAN with spin–orbit coupling, by independent particles, with the shift that would give HSE06's gap without the coupling, and without excitons, local fields or phonons", "program": "dft", "known_error": "In our tests it missed 15 measured gaps of compounds of Tl, Pb or Bi by 0.4 eV on average, mostly too low, and eight refractive indices were 4% too high."}, "notes": ["Each transition is smeared by 0.1 eV, which limits how well an onset is placed.", "The remaining notes are on the crystal's structure and ground state.", "The ground state's two gaps alone don't show whether spin–orbit coupling has inverted the bands.", "Without spin–orbit coupling, the gap in r²SCAN+rVV10 of a compound of Pb, Bi or Po can be far wider than the real one, as it is in PbTe and Bi₂Te₃."], "caution": "Some of these results are doubtful; see the notes after them.", "structure": {"cell": {"a": 6.875, "b": 7.114, "c": 9.912}, "sites": [["Cs", "2a", 0, 0, 0], ["Rb", "2b", 0, 0.5, 0.2546], ["Pb", "4d", 0, 0.2207, 0.6087], ["Bi", "4c", 0.2219, 0, 0.3845]], "relaxed_in": "r²SCAN+rVV10", "starting_structure": "a calculated one, made by putting other elements into a structure from the Materials Project or the Crystallography Open Database and relaxing it with the learned potential PET-OMat"}, "values": {"refractive_index_at_long_wavelengths": 4.28, "electronic_permittivity": 18.3, "refractive_index_at_589_nm": 2.91, "refractive_index_at_589_nm_by_polarisation": {"along a": 3.15, "along b": 2.62, "along c": 3.0}, "birefringence_at_long_wavelengths": 0.371, "birefringence_at_589_nm": 0.53, "abbe_number": null, "onset_of_direct_absorption_at_1_per_μm_eV": 0.79, "onset_above_band_gap_eV": 0.35, "onset_of_direct_absorption_at_10_per_μm_eV": 1.08, "direct_absorption_at_589_nm_per_μm": 63, "efficiency_of_an_ideal_solar_cell_0.5_μm_thick_by_direct_absorption_percent": 9.9}, "ground_state": {"method": "r²SCAN+rVV10", "program": "dft", "energy_above_hull_meV_per_atom": 12, "magnetic_order": "none"}, "notes_on_the_results": {"notes": ["Every transition is moved up by 0.21 eV, which without the coupling would make the least direct gap 0.62 eV, as in HSE06. The coupling narrows r²SCAN's least direct gap by 0.07 eV, to 0.33 eV, which the shift makes 0.55 eV. It narrows r²SCAN's band gap by 0.06 eV, and the same change turns the 0.50 eV in HSE06 into 0.44 eV.", "Some polarisation reaches 1 per μm at 0.76 eV, and at 0.86 eV all of them do, a spread of 0.10 eV. By axis, it is first reached at 0.86 eV along a, 0.76 eV along b and 0.81 eV along c.", "Up to 8 eV, the mean ε₂, smoothed by 0.1 eV, has a peak of 26 at 1.5 eV.", "Light of 589 nm lies above the direct gap, so the index there is the real part of a complex one, which we haven't tested and which can change fast with the wavelength. The mean index doesn't rise from 656 nm to 486, where it is 3.60 and 2.39, so it has no Abbe number.", "Sunlight (AM1.5G) offers 66.8 mA/cm² above the band gap of 0.44 eV, of which a film 500 nm thick on a mirror, with no reflection at its front, absorbs 57.4 by direct transitions. With only the radiative loss of a perfect absorber with that gap, a film's efficiency would be 9.9%.", "Without the coupling, by the same functional and shift, absorption would reach 1 per μm at 1.09 eV, which is 0.59 eV above its band gap of 0.50 eV; the spread between polarisations would be 0.17 eV; at 589 nm the absorption would be 97 per μm and the index 4.13; a film's efficiency would be 10.9%.", "The coupling could be strong enough here to have inverted the bands, which this crystal's symmetry wouldn't show. If it has, this isn't an ordinary insulator's spectrum.", "The onsets share the error of HSE06's gap. In our tests on 27 semiconductors to which it gave under 1 eV, HSE06 missed the measured gap by 0.2 eV on average."]}, "run_times": {"this_property": ["r²SCAN single point, 2 runs (6 atoms): 9 s (48 k-points) and 20 s (180 k-points) on 4 vCPUs (Intel Xeon).", "r²SCAN single point with band energies, 2 runs (6 atoms, 5×5×5 k-mesh): 24 s (bands at 34 k-points) and 37 s (bands at 97 k-points) on 4 vCPUs (Intel Xeon).", "HSE06 single point with band energies, 3 runs (6 atoms, 4×4×4 k-mesh): from 14 s (bands at 2 k-points) to 20 s (bands at 4 k-points) on 16 vCPUs (AMD EPYC), summing to 50 s.", "r²SCAN+SOC single point with band energies (6 atoms, 4×4×4 k-mesh, with a search for the band edges over many further k-points): 10 s on 16 vCPUs (AMD EPYC).", "r²SCAN+SOC ground state and band symmetries (6 atoms, 4×4×4 k-mesh): 27 s on 16 vCPUs (AMD EPYC).", "r²SCAN+SOC single point with independent-particle optics (6 atoms, 5×5×5 k-mesh, 15×15×15 k-mesh for the optics, 158 bands): 4.0 min on 16 vCPUs (AMD EPYC).", "r²SCAN single point with independent-particle optics (6 atoms, 5×5×5 k-mesh, 15×15×15 k-mesh for the optics, 79 bands): 57 s on 16 vCPUs (AMD EPYC).", "r²SCAN single point with independent-particle optics (6 atoms, 5×5×5 k-mesh, 79 bands, k·p interpolation between the k-points): 94 s on 4 vCPUs (Intel Xeon).", "Together these used 1.9 vCPU-hours."]}}